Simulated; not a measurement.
{"subject": "A step of wet etching: the Si–O bond of Si(OSiH₃)₂(OH)–OH, attacked in water by F⁻ with NH₄⁺, with 3 further water molecules", "context": "The cluster is a free molecule that stands for one site of SiO₂, with no lattice to hold it. The etchant is met in ammonium fluoride. Clusters and etchants are crossed systematically, so this needn't be a workable etch, and one step's rate isn't a film's etch rate.", "cluster_smiles": "O[Si:1](O[SiH3])(O[SiH3])[OH:2]", "etchant_smiles": "[F-:3].[NH4+]", "numbered_atoms": "1 is the centre, 2 leaves it, and 3 or an atom like it attacks. Protons on N, O, S and halogens are free to move, so the names are of the starting forms.", "total_charge": 0, "method": {"search": "A learned potential (OrbMol-v2), with a correction for the solvent that we fitted to DFT, searched at random for the complexes, intermediates and saddles, with protons passing directly or by way of the other molecules. It kept only paths on which the named etchant breaks the named bond, though a water may bind the centre too, and which leave the cluster's other bonds whole. So an attack by another of the molecules, on another bond or on a capping group may be faster. Most of that search ran on a quicker network that we taught to copy the potential, which then refined the lowest. All structures are closed shells, so no path by way of radicals, or of the solid's own electrons and holes, was searched.", "structures_and_vibrations": "B3LYP-D4 in PySCF, in a C-PCM continuum of water with SMD's radii (but at least 2 Å for metals), then converged the lowest candidates, followed each saddle downhill to both its ends by relaxations in short steps, and gave the vibrations, by differences of its forces. Its basis is def2-SVP on H to F, and def2-TZVP on heavier atoms without the main groups' f functions, with diffuse functions on N, chalcogens and halogens. Every structure, vibration and energy here is from DFT or beyond. ", "energies": "Final energies are single points by PySCF, in the def2-TZVPD basis with density fitting, in SMD's continuum of water at 25 °C, with SMD18's radii for Br and I and at least 2 Å for each metal. Elements past Kr have def2's scalar-relativistic core potentials, and there is no other relativity, no spin–orbit coupling and no counterpoise correction. The second continuum is C-PCM, with 1.2 times the van der Waals radii (1.32 Å for H, and at least 2.4 Å for metals) and no surface tensions. The values in a vacuum are on the same structures. There most ions with two or more negative charges don't bind their last electrons, which only the basis holds in. CCSD(T) is a composite estimate of its basis limit in a vacuum, with ωB97M-V's solvation energy added: Hartree–Fock in quadruple zeta, MP2's correlation extrapolated from triple and quadruple zeta (both by PySCF), and Psi4's DLPNO-CCSD(T) less its local MP2 in triple zeta, with its normal cut-offs, but for a tight one on pairs and looser ones on triples. The bases are jun-cc-pV(n+d)Z for H, B to F and Al to Cl, cc-pwCVnZ for the d block, and aug-cc-pwCVnZ less its highest diffuse shell for the heavier p block, with core potentials from Cu on. The d block's outer cores and the heavier p block's d shells are correlated, and other cores are frozen. On 14 small reactions of ours, the local approximation was 0.014 eV (0.6% of their mean size) from canonical CCSD(T) on average, and at most 0.04 eV (3%), and bound every complex a little too weakly. ωB97M-V was repeated in def2-QZVPPD, as a check of the basis. Psi4 repeated ωB97M-V as a second code, with PCMSolver's IEF-PCM on the same spheres, in the median of five tilings. It began from PySCF's orbitals in a small basis, and took from PySCF SMD's surface tensions and any core potentials' integrals.", "charges_and_bond_orders": "Charges, Wiberg's bond orders (both in intrinsic atomic orbitals) and frontier levels are ωB97M-V's in SMD. Atoms are numbered by their lines in that point's own structure, and angles are in degrees.", "free_energies": "A free energy adds to each method's energy the zero-point and thermal terms of a rigid rotor and harmonic oscillator, with Grimme's free-rotor entropy for soft modes, at 1 mol/L. Each state is the lowest arrangement that was found for it, with no symmetry number or entropy of conformers, so values are for one bond. Changes of conformer and of hydrogen bonds, the moves of protons away from an intermediate's centre or within the reactants' and products' complexes, and a metal's uptake of water are all taken to be fast.", "barriers_and_rates": "The barrier is the largest rise in free energy along the path, from the separate reactants, their complex, or any intermediate that is reached before that rise's top. B3LYP-D4, with estimated thermal terms, judges which minima off the path are so reached. But where such a minimum seemed deep enough to raise the barrier, and its way in lay within about 30 kJ/mol of that top, ωB97M-V at 25 °C settles it for all methods. Every method's barrier is along the path that is lowest by ωB97M-V, which needn't be its own lowest. Rates are Eyring's, with no tunnelling or recrossing. The continuum is that of pure water at 25 °C at every temperature, which is a rough stand-in for a hot or concentrated bath, and its own entropy is counted in the energy. Bringing molecules together costs a gas's entropy here, so a barrier from the separate reactants probably grows too fast with temperature, by roughly 15 kJ/mol in 100 K, and these rates give no reliable activation energy."}, "known_errors": "These calculations missed their check against measurements, in every method. On 31 measured rates of molecules in water, ωB97M-V's barriers are 13 kJ/mol (17%) off on average, which is over a hundredfold in rate. It orders 49 of 53 clearly different pairs of molecules' rates rightly, but its differences are about as far off as the measured ones are large. Against 19 etch rates of Si, Ge and their compounds, each taken as one site's barrier, it's 27 kJ/mol (30%) off, and orders only 16 of 21 clear pairs rightly, so it doesn't predict selectivities. Its 22 activation energies are 30 kJ/mol (51%) too low on average. No molecule tested an oxidation, fluoride's attack on Si, or any bond of Si or Ge but Si–O, and nothing tested HfO₂, ZrO₂, a low-k film or any III–V compound but AlN. For Si–O bonds, ωB97M-V's barriers are 13 kJ/mol (19%) too high on average for four methylsiloxanes with H₃O⁺ and OH⁻, but 30 (30%) too low against six etch rates of silica. In our own tests, three new searches in place of the one, with an earlier and less thorough way of following them up, moved 102 barriers by 4 kJ/mol (6%) on average, 13 of them by over 10, and by at most 26. Converging and vibrating the structures again in a triple-zeta basis on every atom moved 21 smaller cases' barriers by 1.2 kJ/mol (1.4%) on average, and by at most 4. The forces leave out the grid's response. Adding it, on a finer grid, moved 34 structures' free energies by 0.3 kJ/mol on average (0.4% of a typical barrier), and by at most 3.", "separate_reactants": {"about": "The zero of every level is the cluster alone at 1 mol/L, and the etchant together with its waters at 1 mol/L, each in the continuum. That leaves out the coming together of F⁻ and NH₄⁺ from a dilute bath, whose free energy is −6 kJ/mol by ωB97M-V at 1 mol/L, from three waters round each. The etchant's waters are arranged as in a further search, for forms with fewer hydrogen bonds, whose softer vibrations lower the free energy. ", "cluster": {"centre": "Si2", "centre's_charge": 1.96, "centre's_neighbours": [{"atoms": "Si2–O3", "group": "OH, which leaves", "length_ang": 1.636, "bond_order": 0.75, "charge": -0.91, "hydrogen_bonds_accepted": 0}, {"atoms": "Si2–O1", "group": "OH", "length_ang": 1.633, "bond_order": 0.76, "charge": -0.91, "hydrogen_bonds_accepted": 0, "angle_from_the_leaving_atom": 113}, {"atoms": "Si2–O4", "group": "O(Si)", "length_ang": 1.619, "bond_order": 0.72, "charge": -1.02, "hydrogen_bonds_accepted": 0, "angle_from_the_leaving_atom": 106}, {"atoms": "Si2–O6", "group": "O(Si)", "length_ang": 1.619, "bond_order": 0.73, "charge": -1.02, "hydrogen_bonds_accepted": 0, "angle_from_the_leaving_atom": 112}], "highest_filled_eV": -11.099, "lowest_empty_eV": 0.637, "imaginary_modes_counted_as_real_per_cm": ["16i"]}, "etchant_with_its_waters": {"molecules": "F⁻ + NH₄⁺ + 3 H₂O", "highest_filled_eV": -11.274, "imaginary_modes_counted_as_real_per_cm": ["50i", "33i", "23i", "15i"]}}, "mechanism": "associative: the centre takes a new group, and the bond breaks afterwards", "lowest_path_found": [{"point": "the reactants' complex", "molecules": "Si₃H₈O₄ + F⁻ + NH₄⁺ + 3 H₂O", "free_energy_at_25_C_kJ_per_mol": {"ωB97M-V": 22.8, "PBE0-D3(BJ)": 12.3, "r²SCAN-D4": 13.0, "LC-ωPBE-D3(BJ)": 23.3, "ωB97M-V in C-PCM": 13.1}, "energy_without_thermal_terms_by_ωB97M-V_kJ_per_mol": -56.8, "centre": "Si2", "centre's_charge": 1.93, "centre's_neighbours": [{"atoms": "Si2–O7", "group": "OH, which leaves", "length_ang": 1.618, "bond_order": 0.8, "charge": -0.95, "hydrogen_bonds_accepted": 0}, {"atoms": "Si2–O1", "group": "OH", "length_ang": 1.634, "bond_order": 0.74, "charge": -0.91, "hydrogen_bonds_accepted": 1, "angle_from_the_leaving_atom": 113}, {"atoms": "Si2–O3", "group": "O(Si)", "length_ang": 1.628, "bond_order": 0.71, "charge": -1.02, "hydrogen_bonds_accepted": 0, "angle_from_the_leaving_atom": 113}, {"atoms": "Si2–O5", "group": "O(Si)", "length_ang": 1.629, "bond_order": 0.71, "charge": -1.02, "hydrogen_bonds_accepted": 0, "angle_from_the_leaving_atom": 107}]}, {"point": "saddle 1", "what": "Between the two ends of its descents, Si2–F8 forms.", "unstable_mode_per_cm": "121i", "that_mode_mostly_changes": ["Si2–F8"], "free_energy_at_25_C_kJ_per_mol": {"ωB97M-V": 47.8, "PBE0-D3(BJ)": 54.2, "r²SCAN-D4": 44.5, "LC-ωPBE-D3(BJ)": 58.5, "ωB97M-V in C-PCM": 46.5}, "energy_without_thermal_terms_by_ωB97M-V_kJ_per_mol": -43.8, "centre": "Si2", "centre's_charge": 1.89, "centre's_neighbours": [{"atoms": "Si2–O7", "group": "OH, which leaves", "length_ang": 1.657, "bond_order": 0.73, "charge": -0.91, "hydrogen_bonds_accepted": 0}, {"atoms": "Si2–O1", "group": "OH", "length_ang": 1.656, "bond_order": 0.71, "charge": -0.9, "hydrogen_bonds_accepted": 1, "angle_from_the_leaving_atom": 121}, {"atoms": "Si2–O3", "group": "O(Si)", "length_ang": 1.651, "bond_order": 0.69, "charge": -1.02, "hydrogen_bonds_accepted": 0, "angle_from_the_leaving_atom": 118}, {"atoms": "Si2–O5", "group": "O(Si)", "length_ang": 1.687, "bond_order": 0.62, "charge": -1.04, "hydrogen_bonds_accepted": 0, "angle_from_the_leaving_atom": 96}, {"atoms": "Si2–F8", "group": "F", "length_ang": 2.083, "bond_order": 0.26, "charge": -0.63, "hydrogen_bonds_accepted": 2, "angle_from_the_leaving_atom": 83}]}, {"point": "intermediate 1", "what": "an adduct", "molecules": "Si₃H₈O₄F⁻ + NH₄⁺ + 3 H₂O", "free_energy_at_25_C_kJ_per_mol": {"ωB97M-V": 33.2, "PBE0-D3(BJ)": 35.8, "r²SCAN-D4": 30.5, "LC-ωPBE-D3(BJ)": 41.1, "ωB97M-V in C-PCM": 26.3}, "energy_without_thermal_terms_by_ωB97M-V_kJ_per_mol": -57.7, "centre": "Si2", "centre's_charge": 1.89, "centre's_neighbours": [{"atoms": "Si2–O7", "group": "OH, which leaves", "length_ang": 1.675, "bond_order": 0.71, "charge": -0.92, "hydrogen_bonds_accepted": 0}, {"atoms": "Si2–O1", "group": "OH", "length_ang": 1.688, "bond_order": 0.67, "charge": -0.89, "hydrogen_bonds_accepted": 1, "angle_from_the_leaving_atom": 119}, {"atoms": "Si2–O3", "group": "O(Si)", "length_ang": 1.669, "bond_order": 0.66, "charge": -1.01, "hydrogen_bonds_accepted": 0, "angle_from_the_leaving_atom": 121}, {"atoms": "Si2–O5", "group": "O(Si)", "length_ang": 1.769, "bond_order": 0.53, "charge": -1.02, "hydrogen_bonds_accepted": 1, "angle_from_the_leaving_atom": 93}, {"atoms": "Si2–F8", "group": "F", "length_ang": 1.75, "bond_order": 0.45, "charge": -0.61, "hydrogen_bonds_accepted": 1, "angle_from_the_leaving_atom": 87}]}, {"point": "saddle 2", "what": "Between the two ends of its descents, H24 moves from O12 to O1 and H29 moves from N9 to O12.", "unstable_mode_per_cm": "819i", "that_mode_mostly_changes": ["O12–H29", "N9–H29"], "free_energy_at_25_C_kJ_per_mol": {"ωB97M-V": 73.0, "PBE0-D3(BJ)": 67.1, "r²SCAN-D4": 56.4, "LC-ωPBE-D3(BJ)": 76.2, "ωB97M-V in C-PCM": 63.5}, "energy_without_thermal_terms_by_ωB97M-V_kJ_per_mol": -0.8, "centre": "Si2", "centre's_charge": 1.91, "centre's_neighbours": [{"atoms": "Si2–O7", "group": "OH, which leaves", "length_ang": 1.667, "bond_order": 0.72, "charge": -0.92, "hydrogen_bonds_accepted": 0}, {"atoms": "Si2–O1", "group": "OH₂", "length_ang": 1.83, "bond_order": 0.44, "charge": -0.75, "hydrogen_bonds_accepted": 0, "angle_from_the_leaving_atom": 87}, {"atoms": "Si2–O3", "group": "O(Si)", "length_ang": 1.66, "bond_order": 0.67, "charge": -1.02, "hydrogen_bonds_accepted": 0, "angle_from_the_leaving_atom": 123}, {"atoms": "Si2–O5", "group": "O(Si)", "length_ang": 1.663, "bond_order": 0.67, "charge": -1.03, "hydrogen_bonds_accepted": 0, "angle_from_the_leaving_atom": 120}, {"atoms": "Si2–F8", "group": "F", "length_ang": 1.733, "bond_order": 0.48, "charge": -0.63, "hydrogen_bonds_accepted": 0, "angle_from_the_leaving_atom": 91}], "other_changing_bonds": [{"atoms": "O1–H24", "length_ang": 1.069, "bond_order": 0.58}, {"atoms": "N9–H29", "length_ang": 1.235, "bond_order": 0.49}, {"atoms": "O12–H24", "length_ang": 1.418, "bond_order": 0.26}, {"atoms": "O12–H29", "length_ang": 1.274, "bond_order": 0.38}]}, {"point": "intermediate 2", "what": "an adduct", "molecules": "Si₃H₉O₄F + NH₃ + 3 H₂O", "free_energy_at_25_C_kJ_per_mol": {"ωB97M-V": 63.9, "PBE0-D3(BJ)": 65.0, "r²SCAN-D4": 59.6, "LC-ωPBE-D3(BJ)": 72.6, "ωB97M-V in C-PCM": 54.1}, "energy_without_thermal_terms_by_ωB97M-V_kJ_per_mol": -16.6, "note": "It's the same molecule as intermediate 3, but for its conformer and any protons away from the centre, with a like group named as the one that leaves. So no saddle need be crossed between them.", "centre": "Si2", "centre's_charge": 1.92, "centre's_neighbours": [{"atoms": "Si2–O7", "group": "OH, which leaves", "length_ang": 1.662, "bond_order": 0.73, "charge": -0.91, "hydrogen_bonds_accepted": 0}, {"atoms": "Si2–O1", "group": "OH₂", "length_ang": 1.863, "bond_order": 0.41, "charge": -0.72, "hydrogen_bonds_accepted": 0, "angle_from_the_leaving_atom": 86}, {"atoms": "Si2–O3", "group": "O(Si)", "length_ang": 1.655, "bond_order": 0.68, "charge": -1.02, "hydrogen_bonds_accepted": 0, "angle_from_the_leaving_atom": 123}, {"atoms": "Si2–O5", "group": "O(Si)", "length_ang": 1.658, "bond_order": 0.68, "charge": -1.03, "hydrogen_bonds_accepted": 0, "angle_from_the_leaving_atom": 120}, {"atoms": "Si2–F8", "group": "F", "length_ang": 1.721, "bond_order": 0.49, "charge": -0.63, "hydrogen_bonds_accepted": 0, "angle_from_the_leaving_atom": 92}]}, {"point": "intermediate 3", "what": "an adduct", "molecules": "Si₃H₉O₄F + NH₃ + 3 H₂O", "free_energy_at_25_C_kJ_per_mol": {"ωB97M-V": 66.9, "PBE0-D3(BJ)": 69.6, "r²SCAN-D4": 61.5, "LC-ωPBE-D3(BJ)": 77.4, "ωB97M-V in C-PCM": 55.4}, "energy_without_thermal_terms_by_ωB97M-V_kJ_per_mol": -15.7, "note": "It's the same molecule as intermediate 2, but for its conformer and any protons away from the centre, with a like group named as the one that leaves. So no saddle need be crossed between them.", "centre": "Si2", "centre's_charge": 1.9, "centre's_neighbours": [{"atoms": "Si2–O7", "group": "OH₂, which leaves", "length_ang": 1.936, "bond_order": 0.38, "charge": -0.71, "hydrogen_bonds_accepted": 0}, {"atoms": "Si2–O1", "group": "OH", "length_ang": 1.654, "bond_order": 0.73, "charge": -0.89, "hydrogen_bonds_accepted": 2, "angle_from_the_leaving_atom": 88}, {"atoms": "Si2–O3", "group": "O(Si)", "length_ang": 1.652, "bond_order": 0.69, "charge": -1.02, "hydrogen_bonds_accepted": 0, "angle_from_the_leaving_atom": 86}, {"atoms": "Si2–O5", "group": "O(Si)", "length_ang": 1.651, "bond_order": 0.69, "charge": -1.02, "hydrogen_bonds_accepted": 0, "angle_from_the_leaving_atom": 85}, {"atoms": "Si2–F8", "group": "F", "length_ang": 1.709, "bond_order": 0.5, "charge": -0.62, "hydrogen_bonds_accepted": 0, "angle_from_the_leaving_atom": 178}]}, {"point": "saddle 3", "what": "Between the two ends of its descents, Si2–O7 breaks and H13 moves from O1 to N9.", "unstable_mode_per_cm": "102i", "that_mode_mostly_changes": ["Si2–O7"], "free_energy_at_25_C_kJ_per_mol": {"ωB97M-V": 69.6, "PBE0-D3(BJ)": 72.7, "r²SCAN-D4": 65.2, "LC-ωPBE-D3(BJ)": 81.1, "ωB97M-V in C-PCM": 56.7}, "energy_without_thermal_terms_by_ωB97M-V_kJ_per_mol": -10.8, "centre": "Si2", "centre's_charge": 1.93, "centre's_neighbours": [{"atoms": "Si2–O7", "group": "OH₂, which leaves", "length_ang": 2.202, "bond_order": 0.24, "charge": -0.73, "hydrogen_bonds_accepted": 0}, {"atoms": "Si2–O1", "group": "OH", "length_ang": 1.638, "bond_order": 0.75, "charge": -0.9, "hydrogen_bonds_accepted": 2, "angle_from_the_leaving_atom": 84}, {"atoms": "Si2–O3", "group": "O(Si)", "length_ang": 1.631, "bond_order": 0.72, "charge": -1.01, "hydrogen_bonds_accepted": 0, "angle_from_the_leaving_atom": 84}, {"atoms": "Si2–O5", "group": "O(Si)", "length_ang": 1.635, "bond_order": 0.7, "charge": -1.02, "hydrogen_bonds_accepted": 0, "angle_from_the_leaving_atom": 81}, {"atoms": "Si2–F8", "group": "F", "length_ang": 1.666, "bond_order": 0.55, "charge": -0.62, "hydrogen_bonds_accepted": 0, "angle_from_the_leaving_atom": 178}], "other_changing_bonds": [{"atoms": "O1–H13", "length_ang": 1.051, "bond_order": 0.61}, {"atoms": "N9–H13", "length_ang": 1.559, "bond_order": 0.23}]}, {"point": "the products' complex", "molecules": "Si₃H₆O₃F⁻ + NH₄⁺ + 4 H₂O", "free_energy_at_25_C_kJ_per_mol": {"ωB97M-V": 34.1, "PBE0-D3(BJ)": 25.0, "r²SCAN-D4": 26.8, "LC-ωPBE-D3(BJ)": 38.1, "ωB97M-V in C-PCM": 25.8}, "energy_without_thermal_terms_by_ωB97M-V_kJ_per_mol": -47.4, "centre": "Si2", "centre's_charge": 1.94, "centre's_neighbours": [{"atoms": "Si2–O7", "group": "OH₂, which leaves", "length_ang": 3.783, "bond_order": 0, "charge": -0.8, "hydrogen_bonds_accepted": 1}, {"atoms": "Si2–O1", "group": "O", "length_ang": 1.577, "bond_order": 0.95, "charge": -1.05, "hydrogen_bonds_accepted": 3}, {"atoms": "Si2–O3", "group": "O(Si)", "length_ang": 1.634, "bond_order": 0.7, "charge": -1.02, "hydrogen_bonds_accepted": 0}, {"atoms": "Si2–O5", "group": "O(Si)", "length_ang": 1.634, "bond_order": 0.7, "charge": -1.02, "hydrogen_bonds_accepted": 0}, {"atoms": "Si2–F8", "group": "F", "length_ang": 1.623, "bond_order": 0.6, "charge": -0.59, "hydrogen_bonds_accepted": 0}]}], "barrier": {"at_25_C_kJ_per_mol": {"ωB97M-V": 73.0, "PBE0-D3(BJ)": 72.7, "r²SCAN-D4": 65.2, "LC-ωPBE-D3(BJ)": 81.1, "ωB97M-V in C-PCM": 63.5}, "range_over_the_methods_kJ_per_mol": 17.6, "that_range_as_percent_of_ωB97M-V's_barrier": 24, "by_ωB97M-V_it_runs": "from the separate reactants to saddle 2", "its_parts_by_ωB97M-V_kJ_per_mol": {"energy_in_a_vacuum": -87.6, "the_continuum": 86.8, "zero_point_energy": 3.8, "thermal_enthalpy": -9.4, "minus_T_times_entropy": 79.4}, "the_same_rise_by_the_structures'_B3LYP-D4_kJ_per_mol": 83.8, "the_same_rise_in_repeats_kJ_per_mol": {"ωB97M-V/def2-QZVPPD": 77.8, "ωB97M-V by Psi4": 73.0}}, "rates": [{"celsius": 25, "barrier_by_ωB97M-V_kJ_per_mol": 73.0, "log10_of_the_rate_per_second_with_1_mol_per_L_of_etchant_with_its_parts_together": {"ωB97M-V": 0.0, "PBE0-D3(BJ)": 0.1, "r²SCAN-D4": 1.4, "LC-ωPBE-D3(BJ)": -1.4, "ωB97M-V in C-PCM": 1.7}}, {"celsius": 80, "barrier_by_ωB97M-V_kJ_per_mol": 86.5, "log10_of_the_rate_per_second_with_1_mol_per_L_of_etchant_with_its_parts_together": {"ωB97M-V": 0.1, "PBE0-D3(BJ)": 0.2, "r²SCAN-D4": 1.3, "LC-ωPBE-D3(BJ)": -1.0, "ωB97M-V in C-PCM": 1.5}}], "another_path": {"mechanism": "associative: the centre takes a new group, and the bond breaks afterwards", "points": ["the reactants' complex", "saddle 1", "intermediate 1", {"point": "saddle 4", "what": "Between the two ends of its descents, Si2–O7 breaks and H23 moves from N9 to O7.", "unstable_mode_per_cm": "163i", "that_mode_mostly_changes": ["Si2–O7"], "free_energy_at_25_C_kJ_per_mol": {"ωB97M-V": 75.4, "PBE0-D3(BJ)": 79.8, "r²SCAN-D4": 76.1, "LC-ωPBE-D3(BJ)": 86.1, "ωB97M-V in C-PCM": 67.1}, "energy_without_thermal_terms_by_ωB97M-V_kJ_per_mol": 0.2, "centre": "Si2", "centre's_charge": 1.96, "centre's_neighbours": [{"atoms": "Si2–O7", "group": "OH₂, which leaves", "length_ang": 2.34, "bond_order": 0.19, "charge": -0.73, "hydrogen_bonds_accepted": 1}, {"atoms": "Si2–O1", "group": "OH", "length_ang": 1.649, "bond_order": 0.72, "charge": -0.87, "hydrogen_bonds_accepted": 1, "angle_from_the_leaving_atom": 79}, {"atoms": "Si2–O3", "group": "O(Si)", "length_ang": 1.618, "bond_order": 0.73, "charge": -1.01, "hydrogen_bonds_accepted": 0, "angle_from_the_leaving_atom": 81}, {"atoms": "Si2–O5", "group": "O(Si)", "length_ang": 1.618, "bond_order": 0.74, "charge": -1.01, "hydrogen_bonds_accepted": 0, "angle_from_the_leaving_atom": 84}, {"atoms": "Si2–F8", "group": "F", "length_ang": 1.649, "bond_order": 0.57, "charge": -0.61, "hydrogen_bonds_accepted": 0, "angle_from_the_leaving_atom": 176}], "other_imaginary_modes_counted_as_real_per_cm": ["5i"]}, "the products' complex"], "barrier_at_25_C_kJ_per_mol": {"ωB97M-V": 75.4, "PBE0-D3(BJ)": 79.8, "r²SCAN-D4": 76.1, "LC-ωPBE-D3(BJ)": 86.1, "ωB97M-V in C-PCM": 67.1}}, "net_reaction": {"about": "That bond's reaction with the neutral reagent, between separate molecules in the continuum with no explicit water, each at 1 mol/L but for water, which is pure. Against eight measured equilibria, ωB97M-V's net reactions are 28 kJ/mol (109%) too favourable for the four in which HF replaces a borate's OH, and 6 (47%) off on average for the rest. Against the NBS tables (Wagman et al., J. Phys. Chem. Ref. Data 11, Suppl. 2, 1982), ωB97M-V in SMD hydrates a lone HF 14 kJ/mol (43%) too weakly, and a water 4 kJ/mol (16%) too strongly, which by itself makes the side with HF too high.", "smiles": "F + O[Si](O)(O[SiH3])O[SiH3] >> O + O[Si](F)(O[SiH3])O[SiH3]", "free_energy_at_25_C_kJ_per_mol": {"ωB97M-V": -30.9, "PBE0-D3(BJ)": -29.8, "r²SCAN-D4": -32.9, "LC-ωPBE-D3(BJ)": -29.9, "CCSD(T)": -32.2, "ωB97M-V in C-PCM": -28.4}, "energy_without_thermal_terms_by_ωB97M-V_kJ_per_mol": -40.3}, "other_saddles_or_held_points": {"about": "These are the structures' own B3LYP-D4 energies, with no thermal terms, above the reactants' complex. None is on the paths above.", "list": [{"between": ["intermediate 1", "an adduct"], "is_a_saddle": true, "energy_kJ_per_mol": 78.6, "changing_bonds_ang": ["O–H 1.17", "O–H 1.25"]}, {"between": ["intermediate 3", "an adduct"], "is_a_saddle": true, "energy_kJ_per_mol": 99.0, "changing_bonds_ang": ["O–H 1.55", "O–H 1.56", "O–H 1.02", "O–H 1.22", "O–H 1.20", "O–H 1.02"]}]}, "starts_in_the_search": 9277, "series": ["Si–OH, with OH or OSiH₃ on the centre, in which what changes is the number of OSiH₃ groups on the centre", "Si(OSiH₃)₂(OH)–OH with each etchant"], "structures_ang": {"the separate cluster": ["O -2.441 0.734 0.450", "Si -0.810 0.674 0.385", "O -0.113 2.071 0.872", "O -0.294 0.429 -1.129", "Si 0.935 0.482 -2.228", "O -0.396 -0.566 1.340", "Si 0.429 -1.984 1.510", "H -2.897 1.464 0.005", "H -0.295 2.407 1.763", "H 0.892 1.777 -2.947", "H 2.237 0.339 -1.533", "H 0.745 -0.633 -3.183", "H 1.373 -1.848 2.644", "H 1.174 -2.278 0.263", "H -0.540 -3.069 1.789"], "the reactants' complex": ["O -0.534 -1.204 0.466", "Si -0.217 0.130 1.355", "O -1.337 1.228 0.918", "Si -1.838 2.486 -0.011", "O -0.415 -0.164 2.944", "Si -1.387 0.085 4.250", "O 1.302 0.658 1.165", "F 2.335 0.677 -1.131", "N 0.456 0.849 -2.956", "O 1.300 -3.073 0.181", "O -1.607 -0.840 -2.033", "O 3.187 -1.769 -1.250", "H 0.161 -1.925 0.399", "H -3.020 2.064 -0.798", "H -0.754 2.905 -0.934", "H -2.206 3.618 0.870", "H -2.715 -0.536 4.024", "H -0.736 -0.541 5.423", "H -1.561 1.538 4.488", "H 1.713 0.679 0.240", "H 1.230 0.797 -2.227", "H 0.807 0.520 -3.861", "H 0.143 1.820 -3.058", "H -0.352 0.254 -2.657", "H 1.710 -3.337 1.018", "H 2.026 -2.636 -0.342", "H -1.297 -0.996 -1.108", "H -2.482 -0.434 -1.944", "H 3.207 -2.034 -2.181", "H 2.882 -0.818 -1.250"], "saddle 1": ["O -0.135 -0.858 0.869", "Si 0.329 0.697 1.202", "O -0.649 1.912 0.660", "Si -0.737 2.931 -0.625", "O -0.203 0.716 2.803", "Si -0.976 -0.337 3.782", "O 1.911 1.054 1.542", "F 1.021 0.720 -0.762", "N -0.653 -0.498 -2.514", "O 1.059 -2.535 -0.921", "O -2.549 -1.101 -0.473", "O 3.014 -0.753 -1.677", "H 0.329 -1.391 0.177", "H -1.729 3.974 -0.263", "H -1.221 2.249 -1.849", "H 0.559 3.595 -0.902", "H -2.296 -0.739 3.229", "H -0.177 -1.568 4.020", "H -1.200 0.333 5.088", "H 2.461 1.148 0.751", "H -0.244 -1.369 -2.867", "H -1.472 -0.722 -1.905", "H -0.946 0.088 -3.301", "H 0.051 0.005 -1.924", "H 1.383 -3.310 -0.438", "H 1.870 -2.049 -1.207", "H -1.796 -1.010 0.156", "H -3.154 -0.379 -0.247", "H 2.365 -0.101 -1.316", "H 3.783 -0.700 -1.089"], "intermediate 1": ["O -1.023 0.841 -0.771", "Si 0.550 0.616 -0.202", "O 1.636 1.881 -0.276", "Si 2.661 2.504 -1.397", "O 0.085 1.068 1.443", "Si 0.612 2.320 2.364", "O 1.037 -0.914 0.277", "F 0.984 0.153 -1.833", "N -2.005 -1.729 -1.513", "O -1.938 -2.886 1.058", "O -1.771 -0.597 2.536", "O 0.414 -2.239 -2.968", "H -1.614 1.179 -0.083", "H 3.712 1.528 -1.781", "H 1.938 2.943 -2.616", "H 3.313 3.685 -0.780", "H 2.066 2.243 2.656", "H -0.118 2.237 3.656", "H 0.315 3.642 1.755", "H 0.932 -1.055 1.228", "H -2.901 -1.845 -1.996", "H 0.744 -1.402 -2.573", "H -1.816 -0.722 -1.329", "H -1.227 -2.091 -2.102", "H -1.116 -3.386 1.176", "H -1.832 -2.081 1.628", "H -1.084 0.019 2.174", "H -1.514 -0.747 3.458", "H 0.979 -2.931 -2.593", "H -2.018 -2.232 -0.594"], "saddle 2": ["O -0.465 -1.114 -0.211", "Si 1.149 -0.681 -0.955", "O 0.400 0.624 -1.655", "Si 0.889 1.908 -2.558", "O 1.802 -0.460 0.559", "Si 3.264 0.029 1.133", "O 1.138 -2.199 -1.643", "F 2.654 -0.298 -1.724", "N -2.838 1.833 -0.773", "O -2.095 -1.179 2.983", "O -0.671 -3.055 1.604", "O -1.609 0.675 1.082", "H -0.464 -1.905 0.401", "H 1.953 2.681 -1.873", "H 1.378 1.480 -3.892", "H -0.296 2.782 -2.740", "H 4.344 -0.914 0.750", "H 3.159 0.059 2.612", "H 3.608 1.389 0.650", "H 1.931 -2.392 -2.163", "H -3.775 2.140 -0.498", "H -2.933 1.187 -1.561", "H -2.320 2.653 -1.104", "H -0.928 -0.326 0.342", "H -3.046 -1.350 3.043", "H -1.998 -0.452 2.308", "H -1.192 -2.462 2.205", "H 0.157 -3.234 2.075", "H -2.242 1.288 0.161", "H -0.956 1.294 1.442"], "intermediate 2": ["O -0.436 -1.185 -0.245", "Si 1.212 -0.729 -0.985", "O 0.437 0.552 -1.691", "Si 0.880 1.875 -2.562", "O 1.818 -0.494 0.541", "Si 3.246 0.040 1.164", "O 1.201 -2.254 -1.644", "F 2.712 -0.339 -1.734", "N -2.967 1.987 -0.812", "O -2.085 -1.225 2.984", "O -0.629 -3.062 1.583", "O -1.571 0.742 1.097", "H -0.437 -1.961 0.397", "H 1.902 2.673 -1.841", "H 1.409 1.490 -3.893", "H -0.337 2.701 -2.746", "H 4.362 -0.876 0.822", "H 3.088 0.076 2.638", "H 3.567 1.404 0.679", "H 1.995 -2.461 -2.158", "H -3.825 2.455 -0.512", "H -3.237 1.308 -1.529", "H -2.393 2.692 -1.282", "H -0.866 -0.419 0.259", "H -3.032 -1.417 3.056", "H -2.019 -0.480 2.340", "H -1.157 -2.484 2.192", "H 0.203 -3.236 2.050", "H -2.127 1.250 0.400", "H -0.916 1.375 1.430"], "intermediate 3": ["O 0.381 -0.731 0.456", "Si -0.407 0.668 0.063", "O -1.569 1.228 1.097", "Si -1.583 2.288 2.358", "O -0.266 1.306 -1.453", "Si 0.744 2.387 -2.178", "O -1.810 -0.421 -0.707", "F 0.803 1.687 0.709", "N 2.591 -0.671 1.917", "O -1.661 -2.508 1.026", "O 1.142 -2.385 -1.606", "O -1.091 -1.602 -2.947", "H 1.240 -0.663 1.025", "H -1.234 3.658 1.910", "H -0.643 1.865 3.424", "H -2.962 2.292 2.903", "H 2.159 1.959 -2.056", "H 0.371 2.432 -3.611", "H 0.588 3.741 -1.593", "H -2.034 -1.186 -0.119", "H 2.465 -0.141 2.783", "H 2.907 -1.606 2.186", "H -1.572 -0.825 -1.600", "H 3.365 -0.231 1.414", "H -0.788 -2.057 1.056", "H -2.033 -2.405 1.916", "H 0.892 -1.839 -0.820", "H 1.087 -3.304 -1.304", "H -0.850 -0.986 -3.656", "H -0.232 -1.949 -2.594"], "saddle 3": ["O 0.715 -0.534 0.643", "Si -0.091 0.887 0.532", "O -1.183 1.270 1.682", "Si -2.796 1.233 2.014", "O -0.269 1.579 -0.939", "Si 0.532 2.624 -1.928", "O -1.717 -0.377 -0.248", "F 1.125 1.879 1.092", "N 3.054 -0.607 1.798", "O -0.951 -2.645 1.193", "O 1.327 -1.658 -1.816", "O -1.143 -1.033 -2.818", "H 1.655 -0.530 1.114", "H -3.255 -0.150 2.284", "H -3.583 1.817 0.902", "H -2.995 2.053 3.232", "H 0.462 4.005 -1.391", "H 1.953 2.223 -2.067", "H -0.130 2.574 -3.252", "H -1.703 -1.260 0.183", "H 3.387 -1.566 1.926", "H 3.765 -0.117 1.249", "H -1.576 -0.561 -1.214", "H 3.042 -0.170 2.723", "H -0.746 -3.417 0.644", "H -0.187 -2.034 1.072", "H 1.135 -1.318 -0.910", "H 1.452 -2.613 -1.707", "H -1.063 -0.271 -3.411", "H -0.214 -1.280 -2.583"], "the products' complex": ["O 1.040 0.005 0.350", "Si 1.207 1.495 0.840", "O 0.951 2.607 -0.330", "Si 0.479 2.777 -1.901", "O 0.262 1.885 2.115", "Si -0.970 1.318 3.053", "O 0.807 -2.091 1.977", "F 2.714 1.802 1.357", "N -1.398 -0.827 -0.637", "O -0.356 -1.516 -3.220", "O 1.992 -0.881 -1.975", "O -1.718 -2.900 1.317", "H -1.680 -1.638 -0.050", "H 0.076 4.187 -2.103", "H 1.604 2.444 -2.807", "H -0.665 1.879 -2.190", "H -1.969 0.614 2.213", "H -1.602 2.478 3.722", "H -0.440 0.381 4.073", "H 0.893 -1.769 2.887", "H -1.217 -1.121 -1.619", "H -0.498 -0.442 -0.245", "H 0.931 -1.283 1.400", "H -2.128 -0.109 -0.615", "H -0.552 -0.863 -3.909", "H 0.533 -1.256 -2.865", "H 1.680 -0.521 -1.095", "H 2.494 -0.159 -2.382", "H -1.669 -3.820 1.019", "H -0.800 -2.677 1.621"], "saddle 4": ["O 1.068 -0.768 -1.798", "Si -0.439 -1.103 -1.218", "O -0.589 -2.037 0.095", "Si 0.053 -2.926 1.319", "O -1.597 0.005 -1.443", "Si -2.793 0.948 -0.820", "O 0.346 0.407 0.389", "F -0.884 -2.188 -2.377", "N -1.284 0.494 2.548", "O 2.896 -0.462 0.953", "O 0.748 2.960 -0.578", "O 2.464 1.598 -2.213", "H 1.307 -1.280 -2.587", "H 1.300 -3.585 0.863", "H -0.946 -3.952 1.699", "H 0.343 -2.064 2.485", "H -3.486 0.231 0.275", "H -2.231 2.217 -0.306", "H -3.748 1.236 -1.914", "H 0.433 1.337 0.070", "H -0.766 0.315 3.411", "H -2.023 -0.212 2.498", "H -0.258 0.448 1.205", "H -1.749 1.397 2.665", "H 1.982 -0.141 0.759", "H 3.126 -0.999 0.182", "H 1.394 2.602 -1.235", "H -0.007 3.264 -1.104", "H 3.331 1.514 -1.789", "H 2.011 0.743 -2.034"]}, "run_times": ["search by a learned potential (OrbMol-v2) plus a model of solvation (30 atoms): 686 s on 32 vCPUs (AMD EPYC).", "convergence of saddles, with the descents to their ends, by B3LYP-D4 in C-PCM water, in PySCF, 7 runs (30 atoms): 550 to 7,761 s each on 16 vCPUs (AMD EPYC).", "relaxation of the lowest candidates by B3LYP-D4 in C-PCM water, in PySCF, 6 runs (30 atoms): 73 to 850 s each on 16 vCPUs (AMD EPYC, Intel Xeon).", "vibrations by B3LYP-D4 in C-PCM water, in PySCF, 9 runs (30 atoms): 539 to 995 s each on 32 vCPUs (AMD EPYC, Intel Xeon).", "def2-TZVPD single points in PySCF, in four functionals in SMD water, and in ωB97M-V also in C-PCM and a vacuum, 11 runs (30 atoms): 595 to 938 s each on 8 vCPUs (AMD EPYC, Intel Xeon).", "search by a learned potential (OrbMol-v2) plus a model of solvation, 3 runs (14 to 15 atoms): 109 to 397 s each on 16 vCPUs (AMD EPYC).", "relaxation of the lowest candidates by B3LYP-D4 in C-PCM water, in PySCF, 5 runs (2 to 15 atoms): 12 to 327 s each on 4 vCPUs (AMD EPYC, Intel Xeon).", "vibrations by B3LYP-D4 in C-PCM water, in PySCF, 2 runs (14 to 15 atoms): 130 to 145 s each on 16 vCPUs (AMD EPYC).", "vibrations by B3LYP-D4 in C-PCM water, in PySCF, 3 runs (2 to 15 atoms): 7 to 250 s each on 4 vCPUs (AMD EPYC).", "search by a learned potential (OrbMol-v2) plus a model of solvation, 2 runs (2 to 3 atoms): 10 to 11 s each on 4 vCPUs (AMD EPYC).", "ωB97M-V/def2-QZVPPD single point in SMD water, in PySCF, 9 runs (30 atoms): 379 to 567 s each on 16 vCPUs (AMD EPYC, Intel Xeon).", "def2-TZVPD single points in PySCF, in four functionals in SMD water, and in ωB97M-V also in C-PCM and a vacuum, 5 runs (2 to 15 atoms): 11 to 255 s each on 4 vCPUs (AMD EPYC).", "ωB97M-V/def2-QZVPPD single point in SMD water, in PySCF, 2 runs (15 atoms): 106 to 204 s each on 4 vCPUs (AMD EPYC, Intel Xeon)."]}